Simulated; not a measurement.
{"title": "Selective deposition: MoF₆ [molybdenum hexafluoride] on a layer of the inhibitor AcOH [acetic acid] on bare Mo(110)", "layer": {"each_molecule_binds_by": "AcOH → C₂H₃O* + O* + ½ H₂", "molecules_in_the_full_cell": 6, "molecules_per_nm2": 3.9, "note": "The layer is taken as given here, whether or not it would form and last at a process's temperature."}, "notation": "A star marks what is bound to the surface, and an inhibitor's group is written as its formula in square brackets.", "series": [{"series": "Selective deposition: MoF₆ [molybdenum hexafluoride] on a layer of AcOH [acetic acid] on each surface", "what_changes": "the surface"}, {"series": "Selective deposition: each precursor on a layer of AcOH [acetic acid] on bare Mo(110)", "what_changes": "the precursor"}, {"series": "Selective deposition: MoF₆ [molybdenum hexafluoride] on a layer of each inhibitor on bare Mo(110)", "what_changes": "the inhibitor"}], "method": {"slab": "The slab was cut from the bulk crystal, with 4 atomic layers. The lowest 2 are held at the bulk's places. Its pattern was then repeated in a wider cell. Learned potentials proposed the layer's packing. For this record DFT relaxed all but the 44 held atoms of the slab's 130 (Mo₈₈C₁₂H₁₈O₁₂), in a periodic cell of 12.96 by 13.34 Å at 117° (1.54 nm²) that is 25 Å high. Those atoms and that height are the full layer's.", "dft": "Plane-wave PAW DFT, with a cutoff of 570 eV (around which the plane waves fade out), a 2×2 mesh of k-points shifted from Γ by 0.5 and 0.5 of a step, Gaussian smearing of 0.2 eV and a dipole correction. Each gas is one molecule in a box, at the same cutoff. Structures were converged on r²SCAN+rVV10's own forces, to 0.05 eV/Å, or at worst 0.1, unless a doubt says otherwise, by our optimiser, in which a learned potential only chooses the next point. Each energy is then a single point with a search for lower electronic states, magnetic ones included. The values in optB88-vdW and rev-vdW-DF2 are such single points on r²SCAN+rVV10's structures, and not those methods' own minima or saddles.", "search": "The structures were proposed by the potential PET-MAD (PET-MAD-S 1.6, learned from r²SCAN without spin), with D3(BJ) added. For binding, the whole precursor was dropped on the layer from up to 32 starts, and the lowest were briefly annealed with the layer. A reaction's own start counts as bound too, unless the potential's way in to it has a hump that would hinder it. A lower start behind such a hump is noted, or listed as a reaction if it binds by over 1.8 eV. Each search's energies count from the lowest, in DFT, of a few forms of the layer alone, among them any lower one that it had itself made. These reactions were searched, unless a note says otherwise: the sort that is fastest on the clean face and up to two others, at the roomiest places that the layer leaves, and the likeliest of a few sorts of attack on the inhibitor. For each, the precursor was lowered into the layer from up to 32 starts, held with its bonds half made, and annealed. The lowest structures were climbed to saddles, or scanned along those bonds. Where the top was low, the precursor was also drawn back out by stages, to look for a higher point on its way in. DFT then converged the best path's top and its products, but didn't follow the path between them. A saddle has a negative curvature in DFT along the reacting bonds, and may have soft unstable motions besides. Where none was reached, the top is a structure that springs held, without the springs' energy, which can lie above or below the true saddle. Where the way in has a top too, the values are for the one whose free energy at 500 K is estimated to be higher, and each rate takes whichever is higher by its own method and temperature. A second learned potential also annealed some of the best structures, and its structure is used where DFT found that clearly lower. A lower pose or path, or another reaction altogether, may exist.", "warnings": "The optimiser's points go through the program's interface for dynamics, which can warn of a trajectory's energy whenever the search jumps to an unrelated structure. A real change of electronic state at a given structure shows against its single point, and is then listed as a doubt.", "states": "All of these are r²SCAN+rVV10's, unless a key names another method. An atom's number is its place in the cell, and a bonded neighbour is any atom within about 1.3 times the sum of the covalent radii, which at a saddle can be a mere contact. Energies count from the surface before the step, with any arriving gas far away. Atoms' moments are Hirshfeld's. The dipole is the whole cell's, and is positive where its positive end is on top. The room above a site is the mean distance to the inhibitors' nearest heavy atom from points 1.5, 3 and 4.5 Å above it, each counted up to 6 Å. Positions are those of the precursor and the atoms that hold it, with the vacuum along +z.", "rates": "Rates are by transition-state theory, from each named method's energies on r²SCAN+rVV10's structures, with a value for each temperature. The spread is the range of the methods' logarithms. rev-vdW-DF2 and optB88-vdW are close kin, so their agreement shows little. Gases are ideal, with their translation, rigid rotation, symmetry number and spin. Vibrations from the clean face are r²SCAN+rVV10's harmonic ones for the same sort of state without the inhibitor, so they leave out any entropy that crowding takes. Estimated vibrations come from a rule of ours, which turns a gas's rigid motions into soft vibrations and is fitted to calculated ones, so their prefactors are only typical ones. On 919 calculated states, most of them outside that fit, it misses the free energy's thermal part by 12% on average (about 13-fold in a rate at 280 °C), and by far more with bulky ligands, so it's shifted to match a like calculated state where there is one. Every site is taken to cover 0.2 nm², to match the calculated one, to ignore its neighbours and to trap each molecule that strikes it while it's empty. Desorption follows from that by detailed balance. “At once” marks a constant over kT/h, about 10¹³ s⁻¹, where this theory fails and no spread is given. A reaction's rate is how fast an unreacted site is converted for good, if that were its only reaction. A product can fall back until its by-product leaves, or until a further step uses it up, which is assumed to take a second. Only the time that a site spends unreacted is counted, so a rate can exceed that step's. A reaction with no barrier, whose product lies below the bound molecule, is taken straight from the gas, with no wait as that molecule, so its rate is an upper limit. The rate includes the wait for a molecule, so it can't exceed the collisions, and methods that all reach that limit may still differ on the barrier. Tunnelling, other conformers and a weakly bound molecule's free gliding are left out, so the spread isn't the whole error. These are single steps on an ideal face, and not rates of growth."}, "known_errors": ["This method's transition states missed our check against measurements: r²SCAN+rVV10 put 18 of 19, mostly of small molecules on silicon and metals, lower against the gas than experiments do, and was off by 0.38 eV on average (76% of their mean size, or 3.7 decades in a rate at 250 °C), and rev-vdW-DF2 by 0.30 eV (59%). A second check judged r²SCAN+rVV10's mean errors by pass marks that we fixed beforehand. Its measurements are mostly of small molecules, and its desorptions mostly of weakly bound ones, near 200 K. The 55 free-energy barriers to desorption from metals were 22% off, mostly too high, which passes, but is no better than guessing one value for all (rev-vdW-DF2 was 30% off, mostly too low, and misses). Without Au and Ag r²SCAN+rVV10's error is 32%, which would miss. The 31 on bare oxides and graphite were 18% off, which passes (rev-vdW-DF2 was 29% off, and misses). The 20 prefactors of desorption were 1.5 decades off, mostly too high, which only just passes, but is no better than guessing one value for all. The 16 free-energy barriers to a first reaction on metals were 26% off, mostly too low, which misses (rev-vdW-DF2 was 26% off, mostly too low, and misses). The 14 free-energy barriers to a layer's decomposition on metals were 51% off, mostly too high, which misses, and is no better than guessing one value for all (rev-vdW-DF2 was 50% off, and misses). The worst was four times too high, in a perfect layer that left its fragments no free site, and 3 more layers gave no value. The 10 chances that a precursor reacts at a collision were 4.2 decades off, too high in 8, which misses, and is no better than guessing one value for all (rev-vdW-DF2 was 4.0 decades off, too high in 8, and misses). About half of those references are our estimates from the dose that saturates a face, whereas the calculation is for its best site. The 12 chances that H₂ or CH₄ reacts at a collision with a metal were 1.6 decades off, too high in 12, which passes (rev-vdW-DF2 was 1.0 decades off, too high in 10, and passes). The 43 full layers' densities were 27% off, which misses. On metals the outcome was right for 42 of 43 molecules that react on heating, and 18 of 27 that leave whole, which misses. Another 5 of its slowest cases hadn't ended. No rate was checked for a precursor of Mo, Ru or Hf, on a native oxide, or for any precursor on a layer.", "The layer is one packing in a small periodic cell, on an ideal slab, and a missing molecule repeats in every cell. A real layer has a range of gaps, and boundaries and dirt, and can spread aside to make room. A co-reactant can also change it, as by hydrolysing a silane's remaining ligands. So these numbers don't say whether a real film grows. No barrier in a layer has been checked against a measurement.", "Forty cases on layers were searched again, from another seed and with twice the effort. In r²SCAN+rVV10, 76 bound states moved by 0.06 eV on average (5% of the binding), and three were lower by 0.2 to 0.9 eV. 126 reactions' tops moved by 0.15 eV (13% of their mean distance from the gas's level): 12 were lower by 0.2 to 1.3 eV, and 14 higher by 0.2 to 1.0. So the fastest rate at 250 °C moved over a hundredfold on 17 of 75 faces. Both searches share their potentials and their rules for sites, and can miss the same path.", "Outside the rates, energies are electronic ones, extrapolated to no smearing, with no zero-point, thermal or entropy terms and no spin–orbit coupling. They hold for this slab and coverage, and the slab's size wasn't varied for this case.", "These are calculated steps on ideal slabs, and no forecast of whether or where a film grows, even where the methods agree. A rule that we built on such steps called 22 of 50 published cases of selective deposition rightly (44%), where always saying “no selectivity” gets 25."], "on_the_full_layer": {"the_layer_alone": {"room_above_the_roomiest_site_Å": 2.6, "work_function_eV": 3.94, "dipole_e_Å": 0.75}, "binding": {"doubts": ["Some of these results are doubtful; see the notes after them."], "value": {"quantity": "adsorption energy of the whole precursor, which is negative where it binds", "eV": {"r²SCAN+rVV10": -1.28, "optB88-vdW": -1.19, "rev-vdW-DF2": -0.96}, "agreement": "The slab's 3 methods with dispersion agree on the sign, and span 0.32 eV, or 25% of r²SCAN+rVV10's value."}, "held_by": "the charge that it has traded with the surface, with no bond or hydrogen bond, going by distances", "shortest_distances_Å": {"its F to an inhibitor's H": 2.16}, "height_of_its_Mo_above_the_undisturbed_layer's_highest_heavy_atom_Å": 1.4, "bader_charge_of_the_bound_molecule_e": -0.73, "notes_on_the_results": {"doubts": ["The bound precursor is partly or wholly an ion, with no bond to the face or the layer. Such ions repel, so this binding holds only for about one to a cell, and doesn't show that they would fill the sites. No hybrid checked that transfer of charge, which semilocal functionals tend to overstate."]}}, "reactions": [{"sort": "a reaction in which its Mo–F bond parts", "equation": "MoF₆ → MoF₄* + F* + F*", "outcome": "No barrier to the change of bonds was calculated, since in the learned potential this path's top lay over 0.4 eV under the gas, and the precursor didn't stay whole at its start.", "values": [{"quantity": "reaction energy with all the products on the surface, from the layer and the gas apart", "eV": {"r²SCAN+rVV10": -2.13, "optB88-vdW": -1.73, "rev-vdW-DF2": -1.42}, "agreement": "The slab's 3 methods with dispersion agree on the sign, and span 0.71 eV, or 33% of r²SCAN+rVV10's value."}], "states": [{"state": "the products on the surface", "energy_eV": -2.13, "lengths_Å": {"Mo131–F134": 3.65, "F134–Mo84": 2.21, "Mo131–Mo70": 3.78, "Mo131–F132": 3.4}, "height_of_its_Mo_above_the_undisturbed_layer's_highest_heavy_atom_Å": 0.4, "bonded_neighbours_Å": {"Mo70": "O123 2.09, O116 2.17, F132 2.12, 10 Mo at 2.61 to 3.21", "Mo84": "O102 2.04, O119 2.17, F134 2.21, 10 Mo at 2.62 to 3.42", "Mo131": "O116 1.78, F135 1.86, F136 1.87, F137 1.89, F133 1.89", "F134": "Mo75 2.11, Mo84 2.21, Mo67 2.36"}, "bader_charges_e": {"Mo70": 0.76, "Mo84": 0.71, "Mo131": 2.73, "F134": -0.73}, "moments_muB": {"cell": 1.03, "Mo70": 0.0, "Mo84": 0.0, "Mo131": 0.83, "F134": 0.0}, "work_function_eV": 4.9, "dipole_e_Å": -0.07}]}, {"sort": "scission of its Mo–F bond", "equation": "MoF₆ → MoF₅* + F*, where the product has changes beyond this equation (1 more F parted from the Mo)"}, {"sort": "an attack at the O that anchors the inhibitor, with a ligand going to the face's Mo", "equation": "[O]* + MoF₆ → F* + [O]MoF₅*, where the product has changes beyond this equation (with all the products on the surface, 1 more F parted from the Mo)", "outcome": "The learned potential found no barrier to the change of bonds, and DFT didn't test that.", "doubts": ["What leaves is a radical, with one unpaired electron.", "Some of these results are doubtful; see the notes after them."], "values": [{"quantity": "reaction energy with all the products on the surface, from the layer and the gas apart", "eV": {"r²SCAN+rVV10": -2.22, "optB88-vdW": -1.78, "rev-vdW-DF2": -1.47}, "agreement": "The slab's 3 methods with dispersion agree on the sign, and span 0.75 eV, or 34% of r²SCAN+rVV10's value."}, {"quantity": "reaction energy with its last product in the gas, from the layer and the gas apart", "eV": {"r²SCAN+rVV10": 3.36, "optB88-vdW": 3.45, "rev-vdW-DF2": 3.51}, "agreement": "The slab's 3 methods with dispersion agree on the sign, and span 0.15 eV, or 4% of r²SCAN+rVV10's value."}], "states": [{"state": "the products on the surface", "energy_eV": -2.22, "lengths_Å": {"Mo131–O102": 1.82, "Mo131–F132": 2.92, "F132–Mo71": 2.1, "O102–Mo71": 2.18}, "height_of_its_Mo_above_the_undisturbed_layer's_highest_heavy_atom_Å": 0.4, "bonded_neighbours_Å": {"Mo71": "F132 2.10, O130 2.12, O102 2.18, 10 Mo at 2.66 to 3.23", "O102": "Mo131 1.82, Mo71 2.18, Mo88 2.18", "Mo131": "O102 1.82, F135 1.85, F136 1.86, F134 1.90, F133 1.91", "F132": "Mo71 2.10, Mo76 2.13"}, "bader_charges_e": {"Mo71": 0.7, "O102": -1.11, "Mo131": 2.71, "F132": -0.72}, "moments_muB": {"cell": 1.13, "Mo71": 0.0, "O102": -0.02, "Mo131": 0.89, "F132": 0.0}, "work_function_eV": 4.81, "dipole_e_Å": 0.0}, {"state": "the surface without what leaves", "energy_eV": 3.36, "lengths_Å": {"F132–Mo71": 2.14}, "bonded_neighbours_Å": {"Mo71": "O130 2.06, F132 2.14, 10 Mo at 2.61 to 3.19", "F132": "Mo71 2.14, Mo88 2.25, Mo84 2.34"}, "bader_charges_e": {"Mo71": 0.51, "F132": -0.73}, "work_function_eV": 3.91, "dipole_e_Å": 0.78}], "positions_Å": {"the products on the surface": "Mo67 6.03 6.53 12.69; Mo71 7.99 1.62 12.78; Mo75 5.63 3.82 12.57; Mo76 5.38 1.13 12.83; Mo84 8.45 4.29 12.62; Mo88 10.66 2.18 12.72; O102 9.23 2.48 14.35; Mo131 8.93 2.29 16.13; F132 6.75 1.33 14.45; F133 7.84 3.84 16.31; F134 9.98 0.74 16.46; F135 7.59 1.42 17.06; F136 10.25 3.24 17.04; F137 6.75 4.87 14.02"}, "notes_on_the_results": {"doubts": ["The surface without what leaves was built afresh from the undisturbed layer, which gave a lower form than the search's own. No path to that form was searched.", "Bonds that the equation doesn't show have changed in the products on the surface (Mo131–F137 parted), and its energy includes that."]}}, {"sort": "the reaction of a pose as DFT relaxed it", "equation": "MoF₆ → its products* (Mo–F parted)", "outcome": "A pose that the learned potential had reached from the gas, with springs keeping the precursor whole, reacted as DFT relaxed it. No barrier before that pose was searched for.", "values": [{"quantity": "reaction energy with all the products on the surface, from the layer and the gas apart", "eV": {"r²SCAN+rVV10": -2.04, "optB88-vdW": -1.58, "rev-vdW-DF2": -1.3}, "agreement": "The slab's 3 methods with dispersion agree on the sign, and span 0.74 eV, or 36% of r²SCAN+rVV10's value."}], "states": [{"state": "the products on the surface", "energy_eV": -2.04, "height_of_its_Mo_above_the_undisturbed_layer's_highest_heavy_atom_Å": 0.2, "bonded_neighbours_Å": {"Mo131": "F135 1.86, F136 1.86, F134 1.88, F133 1.93, F137 2.13, O102 1.87"}, "bader_charges_e": {"Mo131": 2.79}, "moments_muB": {"cell": 1.13, "Mo131": 0.87}, "work_function_eV": 4.89, "dipole_e_Å": -0.05}]}], "rates": {"celsius": [250, 400, 550], "gas_pressure_Pa": 10, "log10_collisions_with_a_site_per_second": [4.2, 4.1, 4.1], "the_whole_molecule": {"vibrations": "estimated", "entropy_of_adsorption_J_per_mol_K_at_400_C_and_1_bar": -142, "desorption": {"log10_prefactor_per_second_at_400_C": 15.3, "arrhenius_activation_energy_eV_at_400_C": {"r²SCAN+rVV10": 1.14, "rev-vdW-DF2": 0.82, "optB88-vdW": 1.05}, "log10_rate_constant_per_second": {"r²SCAN+rVV10": [4.3, 6.8, 8.4], "rev-vdW-DF2": [7.4, 9.2, 10.3], "optB88-vdW": [5.2, 7.5, 8.9], "spread": [3.1, 2.4, 1.9]}}, "log10_share_of_sites_taken_if_it_did_not_react": {"r²SCAN+rVV10": [-0.4, -2.7, -4.2], "rev-vdW-DF2": [-3.2, -5.1, -6.2], "optB88-vdW": [-1.1, -3.3, -4.8], "spread": [2.8, 2.4, 2.0]}}, "reactions": [{"equation": "MoF₆ → MoF₄* + F* + F*", "note": "No barrier was found on the path to its product. By r²SCAN+rVV10 at 400 °C its product mostly falls back, so its rate rests on the assumed further step, and would be higher if that is quicker.", "vibrations": "from the clean face and estimated", "log10_rate_per_site_per_second_if_it_were_the_only_reaction": {"r²SCAN+rVV10": [4.2, 3.0, 0.3], "rev-vdW-DF2": [0.7, -2.3, -4.1], "optB88-vdW": [3.5, 0.0, -2.2], "spread": [3.5, 5.3, 4.4]}}, {"equation": "MoF₆ → MoF₅* + F*, where the product has changes beyond this equation (1 more F parted from the Mo)"}, {"equation": "[O]* + MoF₆ → F* + [O]MoF₅*, where the inhibitor's group is in square brackets, and the product has changes beyond this equation (with all the products on the surface, 1 more F parted from the Mo)", "note": "No barrier was found on the path to its product. By r²SCAN+rVV10 at 400 °C its product mostly falls back, so its rate rests on the assumed further step, and would be higher if that is quicker.", "vibrations": "estimated", "log10_rate_of_first_reaching_its_product_per_site_per_second": {"r²SCAN+rVV10": [4.2, 4.1, 4.1], "rev-vdW-DF2": [4.2, 4.1, 4.1], "optB88-vdW": [4.2, 4.1, 4.1], "spread": [0.0, 0.0, 0.0]}, "log10_rate_per_site_per_second_if_it_were_the_only_reaction": {"r²SCAN+rVV10": [4.2, 3.6, 0.8], "rev-vdW-DF2": [1.2, -1.9, -3.7], "optB88-vdW": [3.8, 0.4, -1.9], "spread": [3.0, 5.5, 4.5]}}, {"equation": "MoF₆ → its products* (Mo–F parted)", "note": "No barrier was found on the path to its product. By r²SCAN+rVV10 at 400 °C its product mostly falls back, so its rate rests on the assumed further step, and would be higher if that is quicker.", "vibrations": "estimated", "log10_rate_per_site_per_second_if_it_were_the_only_reaction": {"r²SCAN+rVV10": [4.2, 2.4, -0.3], "rev-vdW-DF2": [-0.5, -3.1, -4.8], "optB88-vdW": [2.2, -1.0, -3.1], "spread": [4.7, 5.5, 4.5]}}]}}, "on_the_layer_with_one_molecule_missing": {"the_layer_alone": {"room_above_the_roomiest_site_Å": 2.7, "work_function_eV": 4.01, "dipole_e_Å": 0.69}, "binding": {"notes_on_the_results": {"doubts": ["No sound bound state of the whole precursor was found, but a pose reacted as DFT relaxed it."]}}, "reactions": [{"sort": "a reaction in which its Mo–F bond parts", "equation": "MoF₆ → MoF₄* + F* + F*"}, {"sort": "the reaction of a pose as DFT relaxed it", "equation": "MoF₆ → its products* (Mo–F parted)", "outcome": "A pose that the learned potential had reached from the gas, with springs keeping the precursor whole, reacted as DFT relaxed it. No barrier before that pose was searched for.", "values": [{"quantity": "reaction energy with all the products on the surface, from the layer and the gas apart", "eV": {"r²SCAN+rVV10": -2.1, "optB88-vdW": -1.64, "rev-vdW-DF2": -1.35}, "agreement": "The slab's 3 methods with dispersion agree on the sign, and span 0.75 eV, or 36% of r²SCAN+rVV10's value."}], "states": [{"state": "the products on the surface", "energy_eV": -2.1, "height_of_its_Mo_above_the_undisturbed_layer's_highest_heavy_atom_Å": 0.2, "bonded_neighbours_Å": {"Mo124": "F127 1.86, F128 1.86, F126 1.86, F129 1.89, F130 2.04, O95 1.99, Mo84 3.41"}, "bader_charges_e": {"Mo124": 2.79}, "moments_muB": {"cell": 1.05, "Mo124": 0.84}, "work_function_eV": 4.97, "dipole_e_Å": -0.12}]}], "not_searched": ["No further reaction was searched, since in the learned potential the precursor reacts freely with the face itself."], "rates": {"celsius": [250, 400, 550], "gas_pressure_Pa": 10, "log10_collisions_with_a_site_per_second": [4.2, 4.1, 4.1], "reactions": [{"equation": "MoF₆ → MoF₄* + F* + F*"}, {"equation": "MoF₆ → its products* (Mo–F parted)", "note": "No barrier was found on the path to its product. By r²SCAN+rVV10 at 400 °C its product mostly falls back, so its rate rests on the assumed further step, and would be higher if that is quicker.", "vibrations": "estimated", "log10_rate_per_site_per_second_if_it_were_the_only_reaction": {"r²SCAN+rVV10": [4.2, 2.8, 0.1], "rev-vdW-DF2": [0.0, -2.8, -4.5], "optB88-vdW": [2.7, -0.6, -2.7], "spread": [4.2, 5.6, 4.6]}}]}}, "run_times": ["annealing of the layer with the learned potential PET-MAD and D3(BJ), 2 runs (123 to 130 atoms): 388 to 445 s each on 16 vCPUs (AMD EPYC).", "search for the precursor's poses on the layer with the learned potential PET-MAD and D3(BJ), 2 runs (130 to 137 atoms): 538 to 846 s each on 16 vCPUs (AMD EPYC, Intel Xeon).", "search for the precursor's reaction in the layer with the learned potential PET-MAD and D3(BJ), 4 runs (130 to 137 atoms): 1,682 to 2,996 s each on 16 vCPUs (AMD EPYC, Intel Xeon).", "r²SCAN+rVV10 relaxation of a molecule in the DFT code, with the learned potential PET-MAD choosing the steps, 2 runs (7 atoms): 32 to 179 s each on 8 vCPUs (AMD EPYC).", "r²SCAN+rVV10 single point of a molecule in the DFT code, with a search for lower electronic states, 2 runs (7 atoms): 32 to 47 s each on 8 vCPUs (AMD EPYC).", "r²SCAN+rVV10 relaxation, with the learned potential PET-MAD choosing the steps, 13 runs (123 to 137 atoms): 147 to 2,208 s each on 16 vCPUs (AMD EPYC, Intel Xeon).", "anneals by molecular dynamics, and relaxations with a learned potential, and not DFT, 6 runs (130 to 137 atoms): 73 to 183 s each on one shared H100.", "r²SCAN+rVV10 single point, with a search for lower electronic states, 14 runs (123 to 137 atoms): 1,099 to 8,480 s each on 16 vCPUs (AMD EPYC, Intel Xeon).", "r²SCAN+rVV10 relaxation, with the learned potential PET-MAD choosing the steps, 8 runs (130 to 137 atoms): 573 to 7,193 s each on 32 vCPUs (AMD EPYC, Intel Xeon).", "r²SCAN+rVV10 single point, with a search for lower electronic states, 10 runs (130 to 137 atoms): 425 to 2,514 s each on 32 vCPUs (AMD EPYC, Intel Xeon).", "r²SCAN+rVV10 search for a saddle in the DFT code, with the learned potential PET-MAD choosing the steps, 3 runs (130 to 137 atoms): 1,641 to 4,033 s each on 16 vCPUs (AMD EPYC, Intel Xeon).", "r²SCAN+rVV10 search for a saddle in the DFT code, with the learned potential PET-MAD choosing the steps, 2 runs (130 to 137 atoms): 2,854 to 3,026 s each on 32 vCPUs (AMD EPYC).", "rev-vdW-DF2 single point, with a search for lower electronic states, 4 runs (123 to 130 atoms): 565 to 1,151 s each on 16 vCPUs (AMD EPYC, Intel Xeon).", "optB88-vdW single point, with a search for lower electronic states, 4 runs (123 to 130 atoms): 750 to 2,432 s each on 16 vCPUs (AMD EPYC, Intel Xeon).", "rev-vdW-DF2 single point of a molecule in the DFT code, with a search for lower electronic states, 2 runs (7 atoms): 16 to 55 s each on 8 vCPUs (AMD EPYC, Intel Xeon).", "optB88-vdW single point of a molecule in the DFT code, with a search for lower electronic states, 2 runs (7 atoms): 19 to 53 s each on 8 vCPUs (AMD EPYC, Intel Xeon).", "rev-vdW-DF2 single point, with a search for lower electronic states, 9 runs (130 to 137 atoms): 269 to 1,416 s each on 32 vCPUs (AMD EPYC, Intel Xeon).", "optB88-vdW single point, with a search for lower electronic states, 9 runs (130 to 137 atoms): 229 to 1,700 s each on 32 vCPUs (AMD EPYC, Intel Xeon)."]}